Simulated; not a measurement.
{"material": "Pt₅Ga₃ on Ge(110)", "family": "metallic compounds on silicon and germanium", "design": {"semiconductor": "Ge", "face": "(110)", "contact": "Pt5Ga3"}, "name": "Pt₅Ga₃ on Ge(110)", "semiconductor": "Ge", "semiconductor_face": "(110)", "contact": "Pt5Ga3", "contact_structure": "relaxed from COD 1523253", "contact_space_group": "Cmmm", "spin": "none, so any magnetic order is left out", "terminating_element": null, "segregated_element": null, "method": "Periodic cells of alternating semiconductor and contact, each with two interfaces and its own orientation of the contact, which takes the strain. The learned potential PET-MAD chose each cell's endings and arrangement. Our DFT code then relaxed all but the semiconductor's middle in r²SCAN (PAW, 480 eV). A barrier joins r²SCAN's Fermi level to the bulk's HSE06 band edges through the electrostatic potential in that middle, with spin–orbit coupling in the valence edge. It and the interface energy are means of the cell's two interfaces. The interface energy is against the bulk semiconductor and the strained contact, whose strain energy is the learned potential's, at the chemical potentials given, which are in the middle of any range that is left free, and against the pure element for any added atoms. That with no reservoir has each cell at the potentials that favour it least, of those that the two crystals allow. A relaxation has settled once its forces are under 0.12 eV/Å and the next step promises under 0.03 eV, or once they are under 0.35 eV/Å and two steps have gained under 0.03 eV.", "check_against_measurements": {"summary": "This method failed its comparison with measurements on such contacts. Against published barriers of 12 compound contacts on Si and Ge, half of them sputtered nitrides and most with one reading, it was 0.30 eV off (root mean square). The difference between two contacts was 0.36 eV off, which is worse than the 0.26 eV of predicting none, and had the right sign in only 7 of 18 pairs that differ by 0.2 eV or more. Three of the nitrides, including the worst miss, had an amorphous layer at the interface, which the calculation lacks, but it fails without them too. SiGe and interface energies are unchecked. So these values are this method's, and aren't known to be a real contact's.", "properties": {}}, "known_limit": "In the comparison with measurements, six of the seven contacts on Ge whose electron barriers were calculated under 0.35 eV measure 0.49 to 0.60 eV. So a low calculated electron barrier on Ge, or a high one for holes, is probably not a real contact's.", "notes": ["every interface is clean and at 0 K; the search lets the outer 3 to 4 Å of each crystal mix, which for a reactive metal can take up most or all of the contact, as that may be only 11 Å thick", "the search is short and can miss the lowest arrangement, and the barriers have no image lowering or band bending", "the k-mesh is shifted to leave out the zone's centre, so states at a band's very edge aren't sampled; a negative barrier means that the Fermi level lies in the band, and its size is rough", "VASP supplied the band edges' small steps from the k-mesh to the true extrema, and the spin–orbit shift"], "caution": "Some of these results are doubtful; see the notes after them.", "electron_barrier_eV": 0.69, "hole_barrier_eV": -0.03, "hse06_band_gap_eV": 0.65, "interface_energy_J_per_m2": 0.33, "interface_energy_with_no_reservoir_J_per_m2": 0.62, "values_are": "means over the cells", "cells_without_a_result": 0, "barrier_standard_error_eV": 0.07, "barrier_standard_error_is": "from the 0.14 eV by which such a contact's cells usually scatter", "chemical_potentials_against_the_elements_eV": {"Ge": 0.0, "Pt": -0.47, "Ga": -0.78}, "cells": [{"contact_face": "(110)", "contact_strains_percent": [3.4, 1.4], "area_angstrom2": 45.6, "formula": "Ga18Ge54Pt32", "electron_barrier_eV": 0.63, "hole_barrier_eV": 0.02, "interface_energy_J_per_m2": 0.2, "rough_electron_barriers_at_the_semiconductors_upper_and_lower_faces_from_the_field_in_its_middle_eV": [0.69, 0.58], "k_mesh": [4, 4, 1], "largest_force_eV_per_angstrom": 0.084, "relaxation_settled": true, "thickest_mixed_layer_angstrom": 0.8, "contact_atoms": 50, "contact_atoms_over_3.6_angstrom_from_the_semiconductors": 34, "structure_from_the_learned_potential": {"lattice_angstrom": [[4.013, 5.676, 0.0], [-4.013, 5.676, 0.0], [-0.019, -1.828, 44.004]], "species": ["Pt", "Pt", "Ga", "Ga", "Pt", "Pt", "Pt", "Pt", "Ga", "Ga", "Pt", "Pt", "Ge", "Ge", "Ge", "Ge", "Ge", "Ge", "Ge", "Ge", "Ge", "Ge", "Ge", "Ge", "Ge", "Ge", "Ge", "Ge", "Ge", "Ge", "Ge", "Ge", "Ge", "Ge", "Ge", "Ge", "Ge", "Ge", "Ge", "Ge", "Ge", "Ge", "Ge", "Ge", "Ge", "Ge", "Ge", "Ge", "Ge", "Ge", "Ge", "Ge", "Ge", "Ge", "Ge", "Ge", "Ge", "Ge", "Ge", "Ge", "Ge", "Ge", "Ge", "Ge", "Ge", "Pt", "Ge", "Pt", "Ga", "Ga", "Pt", "Pt", "Pt", "Pt", "Ga", "Ga", "Pt", "Pt", "Pt", "Pt", "Ga", "Ga", "Pt", "Pt", "Ga", "Ga", "Pt", "Pt", "Pt", "Pt", "Ga", "Ga", "Pt", "Pt", "Pt", "Pt", "Ga", "Ga", "Pt", "Pt", "Ga", "Ga", "Pt", "Pt"], "cartesian_positions_angstrom": [[0.002, 6.94, -15.992], [0.002, 1.262, -15.99], [-0.0, 9.528, -15.211], [-0.0, 3.85, -15.205], [2.008, 5.382, -14.344], [-2.006, 5.382, -14.344], [2.001, 8.19, -13.976], [-2.008, 8.19, -13.976], [-0.003, 6.769, -13.318], [-0.003, 1.096, -13.318], [0.005, 10.117, -12.368], [0.005, 4.439, -12.368], [2.014, 3.204, -11.659], [-2.001, 3.204, -11.66], [0.002, -0.012, -10.22], [0.001, 5.663, -10.221], [-2.004, 7.108, -9.963], [2.008, 7.108, -9.963], [-0.001, 9.976, -8.091], [-0.001, 4.3, -8.091], [2.005, 2.857, -7.995], [-2.008, 2.857, -7.995], [-2.007, 7.095, -6.02], [2.007, 7.095, -6.02], [-4.013, 5.676, -6.02], [0.0, 5.676, -6.02], [0.0, 9.932, -4.013], [0.0, 4.257, -4.013], [-2.007, 8.514, -4.013], [-2.007, 2.838, -4.013], [-2.007, 7.095, -2.007], [2.007, 7.095, -2.007], [-4.013, 5.676, -2.007], [0.0, 5.676, -2.007], [0.0, 9.932, 0.0], [0.0, 4.257, 0.0], [-2.007, 8.514, 0.0], [-2.007, 2.838, 0.0], [-2.007, 7.095, 2.007], [2.007, 7.095, 2.007], [-4.013, 5.676, 2.007], [0.0, 5.676, 2.007], [0.0, 9.932, 4.013], [0.0, 4.257, 4.013], [-2.007, 8.514, 4.013], [-2.007, 2.838, 4.013], [-2.007, 7.095, 6.02], [2.007, 7.095, 6.02], [-4.013, 5.676, 6.02], [0.0, 5.676, 6.02], [-0.003, 4.241, 7.998], [-2.004, 8.508, 8.035], [1.999, 8.506, 8.035], [-0.002, 9.954, 8.08], [-0.002, 5.652, 9.985], [1.988, 7.089, 10.047], [-1.994, 7.088, 10.046], [-4.018, 5.67, 10.145], [-0.002, 4.182, 11.938], [-1.989, 8.506, 12.045], [1.982, 8.51, 12.046], [-0.004, 10.001, 12.285], [-0.003, 5.594, 13.891], [2.107, 6.973, 13.976], [-2.119, 6.962, 13.97], [-0.01, 11.085, 14.511], [-0.022, 8.7, 15.213], [-0.012, 3.76, 15.558], [-1.986, 5.056, 16.282], [1.959, 5.066, 16.278], [1.935, 7.727, 16.35], [-1.969, 7.713, 16.346], [-0.012, 0.174, 17.485], [-0.011, 6.059, 17.682], [-0.008, 3.112, 17.985], [-0.01, 8.829, 18.034], [-1.998, 4.629, 19.109], [1.977, 4.629, 19.11], [2.08, 7.474, 19.067], [-2.096, 7.474, 19.066], [-0.012, 6.226, 20.253], [-0.01, 0.498, 20.199], [-0.012, 3.296, 20.719], [-0.012, 8.952, 20.674], [-2.032, 4.44, 21.738], [2.005, 4.44, 21.738], [1.974, 7.253, 21.787], [-2.002, 7.253, 21.787], [-0.013, 5.513, 22.86], [-0.013, 11.234, 22.832], [-0.013, 2.609, 23.281], [-0.013, 8.275, 23.285], [-2.037, 4.155, 24.382], [2.006, 4.154, 24.382], [1.995, 6.97, 24.509], [-2.022, 6.97, 24.509], [-0.014, 5.724, 25.544], [-4.027, 5.721, 25.543], [-0.016, 2.855, 25.899], [-0.016, 8.518, 25.914], [-2.023, 3.905, 27.083], [1.989, 3.906, 27.084], [1.993, 6.993, 27.256], [-2.029, 6.993, 27.256]]}, "structure_relaxed_in_r2scan": {"lattice_angstrom": [[4.013, 5.676, 0.0], [-4.013, 5.676, 0.0], [-0.017, -1.654, 44.006]], "species": ["Pt", "Pt", "Ga", "Ga", "Pt", "Pt", "Pt", "Pt", "Ga", "Ga", "Pt", "Pt", "Ge", "Ge", "Ge", "Ge", "Ge", "Ge", "Ge", "Ge", "Ge", "Ge", "Ge", "Ge", "Ge", "Ge", "Ge", "Ge", "Ge", "Ge", "Ge", "Ge", "Ge", "Ge", "Ge", "Ge", "Ge", "Ge", "Ge", "Ge", "Ge", "Ge", "Ge", "Ge", "Ge", "Ge", "Ge", "Ge", "Ge", "Ge", "Ge", "Ge", "Ge", "Ge", "Ge", "Ge", "Ge", "Ge", "Ge", "Ge", "Ge", "Ge", "Ge", "Ge", "Ge", "Pt", "Ge", "Pt", "Ga", "Ga", "Pt", "Pt", "Pt", "Pt", "Ga", "Ga", "Pt", "Pt", "Pt", "Pt", "Ga", "Ga", "Pt", "Pt", "Ga", "Ga", "Pt", "Pt", "Pt", "Pt", "Ga", "Ga", "Pt", "Pt", "Pt", "Pt", "Ga", "Ga", "Pt", "Pt", "Ga", "Ga", "Pt", "Pt"], "cartesian_positions_angstrom": [[0.002, 6.789, -15.997], [0.002, 1.111, -16.0], [-0.001, 9.46, -15.245], [-0.001, 3.784, -15.236], [2.008, 5.39, -14.33], [-2.004, 5.39, -14.33], [2.005, 8.219, -13.978], [-2.013, 8.219, -13.978], [-0.001, 6.765, -13.335], [-0.001, 1.08, -13.34], [0.004, 10.122, -12.341], [0.004, 4.454, -12.342], [2.009, 3.19, -11.665], [-2.001, 3.191, -11.665], [0.002, -0.008, -10.198], [0.002, 5.671, -10.2], [-2.006, 7.111, -9.943], [2.01, 7.111, -9.943], [0.001, 9.975, -8.073], [0.001, 4.302, -8.073], [2.006, 2.869, -7.973], [-2.005, 2.869, -7.973], [-2.007, 7.095, -6.02], [2.007, 7.095, -6.02], [-4.013, 5.676, -6.02], [0.0, 5.676, -6.02], [0.0, 9.932, -4.013], [0.0, 4.257, -4.013], [-2.007, 8.514, -4.013], [-2.007, 2.838, -4.013], [-2.007, 7.095, -2.007], [2.007, 7.095, -2.007], [-4.013, 5.676, -2.007], [0.0, 5.676, -2.007], [0.0, 9.932, 0.0], [0.0, 4.257, 0.0], [-2.007, 8.514, 0.0], [-2.007, 2.838, 0.0], [-2.007, 7.095, 2.007], [2.007, 7.095, 2.007], [-4.013, 5.676, 2.007], [0.0, 5.676, 2.007], [0.0, 9.932, 4.013], [0.0, 4.257, 4.013], [-2.007, 8.514, 4.013], [-2.007, 2.838, 4.013], [-2.007, 7.095, 6.02], [2.007, 7.095, 6.02], [-4.013, 5.676, 6.02], [0.0, 5.676, 6.02], [-0.002, 4.238, 7.994], [-2.002, 8.503, 8.026], [1.998, 8.504, 8.026], [-0.002, 9.947, 8.063], [-0.003, 5.659, 9.966], [1.992, 7.082, 10.025], [-1.999, 7.082, 10.025], [-4.017, 5.678, 10.101], [-0.004, 4.176, 11.904], [-1.982, 8.5, 12.016], [1.972, 8.502, 12.017], [-0.005, 10.008, 12.192], [-0.006, 5.585, 13.881], [2.142, 6.998, 13.981], [-2.157, 6.994, 13.978], [-0.009, 11.059, 14.402], [-0.013, 8.732, 15.243], [-0.01, 3.796, 15.604], [-1.982, 5.057, 16.264], [1.96, 5.061, 16.263], [1.934, 7.748, 16.362], [-1.958, 7.744, 16.361], [-0.012, 0.159, 17.424], [-0.012, 6.064, 17.742], [-0.011, 3.105, 18.002], [-0.013, 8.814, 18.054], [-2.027, 4.622, 19.123], [2.002, 4.623, 19.124], [2.088, 7.478, 19.083], [-2.111, 7.478, 19.082], [-0.012, 6.248, 20.258], [-0.012, 0.481, 20.173], [-0.012, 3.305, 20.721], [-0.013, 8.965, 20.688], [-2.028, 4.45, 21.732], [2.002, 4.45, 21.732], [1.97, 7.268, 21.804], [-1.996, 7.267, 21.802], [-0.013, 5.495, 22.865], [-0.014, 11.228, 22.83], [-0.014, 2.589, 23.29], [-0.014, 8.248, 23.302], [-2.045, 4.135, 24.363], [2.016, 4.135, 24.363], [1.997, 6.962, 24.527], [-2.025, 6.962, 24.526], [-0.015, 5.709, 25.524], [-4.028, 5.704, 25.517], [-0.015, 2.869, 25.91], [-0.015, 8.517, 25.932], [-2.021, 3.914, 27.084], [1.991, 3.914, 27.084], [1.998, 6.995, 27.249], [-2.028, 6.994, 27.249]]}}, {"contact_face": "(110)", "contact_strains_percent": [3.4, 1.4], "area_angstrom2": 68.3, "formula": "Ga24Ge76Pt47", "electron_barrier_eV": 0.68, "hole_barrier_eV": -0.03, "interface_energy_J_per_m2": 0.21, "k_mesh": [4, 4, 1], "largest_force_eV_per_angstrom": 0.075, "relaxation_settled": true, "thickest_mixed_layer_angstrom": 3.4, "contact_atoms": 71, "contact_atoms_over_3.6_angstrom_from_the_semiconductors": 39, "structure_from_the_learned_potential": {"lattice_angstrom": [[4.013, 5.676, 0.0], [-8.027, 5.676, 0.0], [-3.418, 2.778, 41.374]], "species": ["Ga", "Ga", "Ga", "Pt", "Pt", "Pt", "Pt", "Pt", "Pt", "Ga", "Ga", "Ga", "Pt", "Pt", "Ge", "Pt", "Pt", "Pt", "Ge", "Pt", "Pt", "Ge", "Ge", "Ge", "Ge", "Ge", "Ge", "Ge", "Ge", "Ge", "Ge", "Ge", "Ge", "Ge", "Ge", "Ge", "Ge", "Ge", "Ge", "Ge", "Ge", "Ge", "Ge", "Ge", "Ge", "Ge", "Ge", "Ge", "Ge", "Ge", "Ge", "Ge", "Ge", "Ge", "Ge", "Ge", "Ge", "Ge", "Ge", "Ge", "Ge", "Ge", "Ge", "Ge", "Ge", "Ge", "Ge", "Ge", "Ge", "Ge", "Ge", "Ge", "Ge", "Ge", "Ge", "Ge", "Ge", "Ge", "Ge", "Ge", "Ge", "Ge", "Ge", "Ge", "Ge", "Ge", "Ge", "Ge", "Ge", "Ge", "Pt", "Pt", "Ge", "Ge", "Ge", "Pt", "Ge", "Ga", "Pt", "Pt", "Ga", "Pt", "Pt", "Pt", "Ga", "Ge", "Pt", "Pt", "Ga", "Ga", "Ga", "Pt", "Pt", "Pt", "Pt", "Pt", "Pt", "Ga", "Ga", "Ga", "Pt", "Pt", "Pt", "Ga", "Ga", "Ga", "Pt", "Pt", "Pt", "Pt", "Pt", "Pt", "Ga", "Ga", "Ga", "Pt", "Pt", "Pt", "Pt", "Pt", "Pt", "Ga", "Ga", "Ga", "Pt", "Pt", "Pt"], "cartesian_positions_angstrom": [[-3.847, 8.612, -16.149], [-2.625, 5.012, -16.417], [-1.18, 1.191, -16.381], [0.444, 5.961, -16.255], [-6.362, 7.9, -15.915], [-4.987, 4.038, -16.151], [-1.877, 7.208, -15.496], [-7.502, 5.313, -15.336], [-0.88, 3.447, -15.312], [-3.373, 2.536, -14.719], [1.761, 4.413, -14.742], [-5.139, 6.061, -14.596], [-3.805, 7.823, -13.612], [-2.75, 5.114, -13.802], [0.233, 1.786, -13.65], [-0.127, 6.021, -13.574], [-1.577, 9.555, -13.395], [2.608, 5.784, -12.899], [-1.778, 7.273, -12.33], [-2.042, 2.752, -12.397], [1.947, 3.037, -12.348], [-3.852, 4.264, -11.779], [-3.717, 9.904, -12.16], [-0.097, 4.289, -11.822], [-6.029, 7.265, -10.328], [1.996, 7.096, -10.296], [-7.956, 5.7, -10.134], [-1.998, 6.986, -9.898], [-4.096, 5.75, -9.884], [0.021, 5.647, -9.814], [-5.996, 8.457, -8.104], [-1.99, 2.77, -8.117], [-2.032, 8.558, -8.019], [-4.038, 9.977, -8.079], [-3.999, 4.229, -7.988], [0.029, 4.17, -7.929], [-2.007, 7.095, -6.02], [-6.02, 7.095, -6.02], [2.007, 7.095, -6.02], [-4.013, 5.676, -6.02], [-8.027, 5.676, -6.02], [0.0, 5.676, -6.02], [-4.013, 4.257, -4.013], [-4.013, 9.932, -4.013], [0.0, 4.257, -4.013], [-2.007, 8.514, -4.013], [-6.02, 8.514, -4.013], [-2.007, 2.838, -4.013], [-2.007, 7.095, -2.007], [-6.02, 7.095, -2.007], [2.007, 7.095, -2.007], [-4.013, 5.676, -2.007], [-8.027, 5.676, -2.007], [0.0, 5.676, -2.007], [-4.013, 4.257, 0.0], [-4.013, 9.932, 0.0], [0.0, 4.257, 0.0], [-2.007, 8.514, 0.0], [-6.02, 8.514, 0.0], [-2.007, 2.838, 0.0], [-2.007, 7.095, 2.007], [-6.02, 7.095, 2.007], [2.007, 7.095, 2.007], [-4.013, 5.676, 2.007], [-8.027, 5.676, 2.007], [0.0, 5.676, 2.007], [-4.013, 4.257, 4.013], [-4.013, 9.932, 4.013], [0.0, 4.257, 4.013], [-2.007, 8.514, 4.013], [-6.02, 8.514, 4.013], [-2.007, 2.838, 4.013], [-2.007, 7.095, 6.02], [-6.02, 7.095, 6.02], [2.007, 7.095, 6.02], [-4.013, 5.676, 6.02], [-8.027, 5.676, 6.02], [0.0, 5.676, 6.02], [-4.012, 4.213, 7.97], [-2.017, 8.5, 7.972], [1.98, 2.869, 8.038], [-4.008, 9.95, 8.064], [-0.026, 4.293, 8.061], [-2.009, 2.801, 8.103], [-4.01, 5.718, 9.872], [-2.02, 7.169, 10.029], [-6.012, 7.203, 10.087], [-0.036, 5.642, 10.114], [-3.408, 10.791, 10.324], [-2.202, 1.63, 10.332], [-0.156, 1.424, 11.62], [-2.438, 8.931, 11.711], [-4.226, 4.525, 12.001], [-0.219, 4.05, 12.043], [-4.811, 8.049, 12.098], [-2.457, 2.842, 12.493], [-0.788, 7.566, 13.007], [-3.812, 10.63, 13.062], [1.78, 3.847, 13.487], [-4.925, 6.18, 13.785], [1.954, 6.375, 13.902], [-0.531, 5.384, 14.175], [0.419, 1.481, 14.372], [-2.01, 9.321, 14.453], [-2.939, 4.907, 14.62], [-4.012, 8.056, 15.066], [-2.023, 2.685, 15.461], [3.378, 4.783, 15.637], [0.646, 3.732, 15.883], [-0.463, 7.469, 15.852], [-6.099, 5.709, 16.013], [-2.498, 8.543, 17.047], [0.018, 1.453, 17.109], [-1.354, 5.271, 16.886], [-4.017, 4.187, 16.88], [-5.371, 8.22, 17.179], [1.384, 6.049, 17.131], [-1.924, 2.894, 18.097], [-3.278, 6.465, 18.117], [-4.266, 10.4, 18.218], [-0.444, 7.479, 18.768], [-5.773, 5.713, 18.539], [0.596, 3.765, 18.704], [-4.152, 4.108, 19.697], [-5.56, 7.991, 19.732], [1.351, 5.978, 19.71], [-2.696, 8.902, 19.727], [-0.028, 1.279, 19.82], [-1.681, 5.04, 19.655], [-2.408, 2.562, 20.862], [-3.87, 6.412, 20.799], [3.062, 4.511, 20.802], [-1.136, 7.243, 21.261], [-6.451, 5.406, 21.232], [0.056, 3.574, 21.251], [-3.0, 8.669, 22.418], [-0.427, 1.192, 22.5], [-1.806, 5.069, 22.488], [-4.357, 3.986, 22.373], [-5.768, 7.931, 22.359], [0.962, 5.821, 22.322], [-2.278, 2.647, 23.554], [-3.62, 6.489, 23.585], [3.147, 4.531, 23.448], [-0.81, 7.304, 23.963], [-6.273, 5.512, 23.788], [0.198, 3.599, 23.901]]}, "structure_relaxed_in_r2scan": {"lattice_angstrom": [[4.013, 5.676, 0.0], [-8.027, 5.676, 0.0], [-3.453, 2.786, 41.36]], "species": ["Ga", "Ga", "Ga", "Pt", "Pt", "Pt", "Pt", "Pt", "Pt", "Ga", "Ga", "Ga", "Pt", "Pt", "Ge", "Pt", "Pt", "Pt", "Ge", "Pt", "Pt", "Ge", "Ge", "Ge", "Ge", "Ge", "Ge", "Ge", "Ge", "Ge", "Ge", "Ge", "Ge", "Ge", "Ge", "Ge", "Ge", "Ge", "Ge", "Ge", "Ge", "Ge", "Ge", "Ge", "Ge", "Ge", "Ge", "Ge", "Ge", "Ge", "Ge", "Ge", "Ge", "Ge", "Ge", "Ge", "Ge", "Ge", "Ge", "Ge", "Ge", "Ge", "Ge", "Ge", "Ge", "Ge", "Ge", "Ge", "Ge", "Ge", "Ge", "Ge", "Ge", "Ge", "Ge", "Ge", "Ge", "Ge", "Ge", "Ge", "Ge", "Ge", "Ge", "Ge", "Ge", "Ge", "Ge", "Ge", "Ge", "Ge", "Pt", "Pt", "Ge", "Ge", "Ge", "Pt", "Ge", "Ga", "Pt", "Pt", "Ga", "Pt", "Pt", "Pt", "Ga", "Ge", "Pt", "Pt", "Ga", "Ga", "Ga", "Pt", "Pt", "Pt", "Pt", "Pt", "Pt", "Ga", "Ga", "Ga", "Pt", "Pt", "Pt", "Ga", "Ga", "Ga", "Pt", "Pt", "Pt", "Pt", "Pt", "Pt", "Ga", "Ga", "Ga", "Pt", "Pt", "Pt", "Pt", "Pt", "Pt", "Ga", "Ga", "Ga", "Pt", "Pt", "Pt"], "cartesian_positions_angstrom": [[-3.889, 8.598, -16.071], [-2.628, 5.058, -16.438], [-1.143, 1.19, -16.356], [0.472, 6.02, -16.267], [-6.401, 7.895, -15.914], [-4.942, 4.061, -16.136], [-1.88, 7.24, -15.501], [-7.46, 5.287, -15.338], [-0.89, 3.47, -15.312], [-3.35, 2.544, -14.695], [1.718, 4.411, -14.76], [-5.153, 6.077, -14.577], [-3.801, 7.794, -13.547], [-2.756, 5.122, -13.844], [0.238, 1.821, -13.668], [-0.147, 6.009, -13.595], [-1.632, 9.554, -13.398], [2.61, 5.809, -12.997], [-1.718, 7.316, -12.303], [-2.027, 2.761, -12.355], [1.954, 3.037, -12.302], [-3.844, 4.283, -11.822], [-3.787, 9.918, -12.144], [-0.096, 4.298, -11.823], [-6.033, 7.266, -10.302], [2.007, 7.118, -10.256], [-7.96, 5.699, -10.09], [-2.0, 6.985, -9.885], [-4.099, 5.739, -9.9], [0.03, 5.656, -9.81], [-5.999, 8.469, -8.09], [-1.993, 2.776, -8.097], [-2.023, 8.554, -8.008], [-4.03, 9.96, -8.051], [-4.002, 4.229, -7.987], [0.023, 4.173, -7.923], [-2.007, 7.095, -6.02], [-6.02, 7.095, -6.02], [2.007, 7.095, -6.02], [-4.013, 5.676, -6.02], [-8.027, 5.676, -6.02], [0.0, 5.676, -6.02], [-4.013, 4.257, -4.013], [-4.013, 9.932, -4.013], [0.0, 4.257, -4.013], [-2.007, 8.514, -4.013], [-6.02, 8.514, -4.013], [-2.007, 2.838, -4.013], [-2.007, 7.095, -2.007], [-6.02, 7.095, -2.007], [2.007, 7.095, -2.007], [-4.013, 5.676, -2.007], [-8.027, 5.676, -2.007], [0.0, 5.676, -2.007], [-4.013, 4.257, 0.0], [-4.013, 9.932, 0.0], [0.0, 4.257, 0.0], [-2.007, 8.514, 0.0], [-6.02, 8.514, 0.0], [-2.007, 2.838, 0.0], [-2.007, 7.095, 2.007], [-6.02, 7.095, 2.007], [2.007, 7.095, 2.007], [-4.013, 5.676, 2.007], [-8.027, 5.676, 2.007], [0.0, 5.676, 2.007], [-4.013, 4.257, 4.013], [-4.013, 9.932, 4.013], [0.0, 4.257, 4.013], [-2.007, 8.514, 4.013], [-6.02, 8.514, 4.013], [-2.007, 2.838, 4.013], [-2.007, 7.095, 6.02], [-6.02, 7.095, 6.02], [2.007, 7.095, 6.02], [-4.013, 5.676, 6.02], [-8.027, 5.676, 6.02], [0.0, 5.676, 6.02], [-4.015, 4.222, 7.976], [-2.007, 8.5, 7.983], [1.984, 2.843, 8.036], [-4.016, 9.938, 8.053], [-0.014, 4.277, 8.038], [-2.006, 2.807, 8.087], [-3.985, 5.733, 9.88], [-1.986, 7.186, 10.052], [-6.025, 7.196, 10.106], [-0.019, 5.611, 10.098], [-3.436, 10.791, 10.315], [-2.226, 1.623, 10.293], [-0.205, 1.416, 11.616], [-2.471, 8.926, 11.754], [-4.252, 4.488, 11.974], [-0.203, 4.026, 12.045], [-4.84, 8.04, 12.138], [-2.48, 2.847, 12.447], [-0.806, 7.564, 12.983], [-3.812, 10.632, 13.06], [1.772, 3.862, 13.524], [-4.951, 6.108, 13.772], [1.976, 6.391, 13.883], [-0.526, 5.423, 14.146], [0.447, 1.465, 14.407], [-2.009, 9.274, 14.49], [-2.911, 4.831, 14.532], [-4.045, 8.036, 15.028], [-2.016, 2.646, 15.473], [3.415, 4.784, 15.617], [0.616, 3.749, 15.87], [-0.451, 7.452, 15.846], [-6.104, 5.692, 16.02], [-2.502, 8.559, 17.071], [0.028, 1.453, 17.127], [-1.318, 5.257, 16.881], [-4.013, 4.187, 16.813], [-5.372, 8.253, 17.157], [1.418, 6.005, 17.152], [-1.918, 2.893, 18.077], [-3.26, 6.446, 18.087], [-4.244, 10.417, 18.213], [-0.427, 7.508, 18.74], [-5.73, 5.763, 18.524], [0.608, 3.755, 18.718], [-4.143, 4.135, 19.669], [-5.52, 8.03, 19.716], [1.351, 5.968, 19.692], [-2.659, 8.95, 19.731], [0.021, 1.272, 19.828], [-1.694, 5.05, 19.621], [-2.422, 2.554, 20.806], [-3.908, 6.421, 20.811], [3.077, 4.534, 20.81], [-1.119, 7.285, 21.252], [-6.433, 5.432, 21.247], [0.037, 3.573, 21.244], [-3.01, 8.669, 22.405], [-0.466, 1.216, 22.501], [-1.817, 5.112, 22.43], [-4.349, 3.968, 22.366], [-5.792, 7.97, 22.336], [0.935, 5.84, 22.266], [-2.296, 2.648, 23.542], [-3.61, 6.493, 23.593], [3.166, 4.554, 23.442], [-0.813, 7.319, 23.984], [-6.241, 5.56, 23.775], [0.163, 3.652, 23.867]]}}, {"contact_face": "(001)", "contact_strains_percent": [1.1, -0.0], "area_angstrom2": 91.1, "formula": "Ga28Ge104Pt53", "electron_barrier_eV": 0.71, "hole_barrier_eV": -0.06, "interface_energy_J_per_m2": 0.46, "k_mesh": [4, 2, 1], "largest_force_eV_per_angstrom": 0.088, "relaxation_settled": true, "thickest_mixed_layer_angstrom": 2.4, "contact_atoms": 81, "contact_atoms_over_3.6_angstrom_from_the_semiconductors": 44, "structure_from_the_learned_potential": {"lattice_angstrom": [[-8.027, 0.0, 0.0], [-4.013, -11.351, 0.0], [0.652, -4.325, 39.797]], "species": ["Ga", "Pt", "Pt", "Ga", "Ga", "Ga", "Pt", "Pt", "Pt", "Ga", "Ga", "Pt", "Pt", "Pt", "Pt", "Pt", "Pt", "Ge", "Ga", "Ge", "Ge", "Ge", "Pt", "Ge", "Ge", "Ge", "Pt", "Ge", "Pt", "Ge", "Ge", "Ge", "Ge", "Ge", "Ge", "Ge", "Ge", "Ge", "Ge", "Ge", "Ge", "Ge", "Ge", "Ge", "Ge", "Ge", "Ge", "Ge", "Ge", "Ge", "Ge", "Ge", "Ge", "Ge", "Ge", "Ge", "Ge", "Ge", "Ge", "Ge", "Ge", "Ge", "Ge", "Ge", "Ge", "Ge", "Ge", "Ge", "Ge", "Ge", "Ge", "Ge", "Ge", "Ge", "Ge", "Ge", "Ge", "Ge", "Ge", "Ge", "Ge", "Ge", "Ge", "Ge", "Ge", "Ge", "Ge", "Ge", "Ge", "Ge", "Ge", "Ge", "Ge", "Ge", "Ge", "Ge", "Ge", "Ge", "Ge", "Ge", "Ge", "Ge", "Ge", "Ge", "Ge", "Ge", "Ge", "Ge", "Ge", "Ge", "Ge", "Ge", "Ge", "Ge", "Ge", "Ge", "Ge", "Ge", "Ge", "Ge", "Ge", "Ge", "Pt", "Pt", "Pt", "Ge", "Ga", "Pt", "Pt", "Ga", "Ge", "Pt", "Pt", "Pt", "Ga", "Pt", "Ge", "Pt", "Pt", "Ga", "Ga", "Ga", "Pt", "Ga", "Pt", "Ga", "Pt", "Pt", "Ga", "Pt", "Pt", "Pt", "Pt", "Pt", "Pt", "Pt", "Pt", "Pt", "Ga", "Ga", "Ga", "Ga", "Ga", "Ga", "Pt", "Pt", "Pt", "Ga", "Ga", "Ga", "Pt", "Pt", "Pt", "Pt", "Pt", "Pt", "Pt", "Pt", "Pt", "Pt", "Pt", "Pt", "Ga", "Ga", "Ga"], "cartesian_positions_angstrom": [[-5.515, -0.449, -15.921], [-3.885, -10.396, -15.945], [-3.883, -2.616, -15.82], [-2.272, -0.393, -15.844], [-10.13, -8.306, -15.584], [-1.55, -3.927, -15.601], [-7.847, -9.545, -15.702], [-8.015, -1.957, -15.651], [-7.491, -6.257, -15.573], [-6.377, -3.936, -15.543], [-5.634, -8.106, -15.449], [-4.658, -5.78, -15.327], [-10.044, -6.067, -14.395], [-10.044, -10.402, -13.926], [-5.635, -10.051, -13.855], [-5.86, -2.104, -13.768], [-2.202, -1.888, -13.711], [-3.929, -3.912, -13.621], [-7.972, -0.637, -13.414], [-7.845, -5.84, -13.175], [-7.89, -9.606, -13.149], [-10.449, -8.008, -12.669], [-4.152, -6.229, -12.584], [-4.128, -0.797, -12.526], [-7.039, -3.562, -12.196], [-5.642, -8.134, -12.094], [-3.743, -10.01, -11.7], [-1.222, -2.563, -11.566], [-8.172, -7.742, -11.6], [-0.438, -0.539, -10.286], [-9.769, -9.482, -10.296], [-4.066, -5.602, -10.229], [-8.019, -11.261, -10.175], [-5.949, -9.804, -10.105], [-6.161, -4.35, -10.016], [-1.994, -4.281, -9.951], [-8.116, -5.878, -9.947], [-3.977, -7.022, -8.125], [-4.03, -1.374, -8.112], [-6.036, -2.843, -8.067], [-8.031, -1.413, -8.033], [-10.047, -8.518, -8.035], [-5.941, -8.502, -8.008], [-2.026, -2.83, -7.987], [-8.015, -7.175, -7.92], [-10.033, -9.932, -6.02], [-6.02, -9.932, -6.02], [-6.02, -4.257, -6.02], [-2.007, -4.257, -6.02], [-8.027, -5.676, -6.02], [-4.013, -5.676, -6.02], [-8.027, -11.351, -6.02], [-4.013, -11.351, -6.02], [-8.027, -7.095, -4.013], [-4.013, -7.095, -4.013], [-4.013, -1.419, -4.013], [-8.027, -1.419, -4.013], [-6.02, -2.838, -4.013], [-2.007, -2.838, -4.013], [-6.02, -8.514, -4.013], [-10.033, -8.514, -4.013], [-6.02, -4.257, -2.007], [-2.007, -4.257, -2.007], [-6.02, -9.932, -2.007], [-10.033, -9.932, -2.007], [-8.027, -11.351, -2.007], [-4.013, -11.351, -2.007], [-4.013, -5.676, -2.007], [-8.027, -5.676, -2.007], [-4.013, -1.419, 0.0], [-8.027, -1.419, 0.0], [-4.013, -7.095, 0.0], [-8.027, -7.095, 0.0], [-6.02, -8.514, 0.0], [-10.033, -8.514, 0.0], [-2.007, -2.838, 0.0], [-6.02, -2.838, 0.0], [-6.02, -9.932, 2.007], [-10.033, -9.932, 2.007], [-2.007, -4.257, 2.007], [-6.02, -4.257, 2.007], [-4.013, -5.676, 2.007], [-8.027, -5.676, 2.007], [-4.013, -11.351, 2.007], [-8.027, -11.351, 2.007], [-4.013, -7.095, 4.013], [-8.027, -7.095, 4.013], [-8.027, -1.419, 4.013], [-4.013, -1.419, 4.013], [-2.007, -2.838, 4.013], [-6.02, -2.838, 4.013], [-10.033, -8.514, 4.013], [-6.02, -8.514, 4.013], [-2.007, -4.257, 6.02], [-6.02, -4.257, 6.02], [-10.033, -9.932, 6.02], [-6.02, -9.932, 6.02], [-4.013, -11.351, 6.02], [-8.027, -11.351, 6.02], [-8.027, -5.676, 6.02], [-4.013, -5.676, 6.02], [-6.049, -8.456, 7.977], [-8.041, -1.506, 7.935], [-5.999, -2.81, 7.968], [-3.993, -7.098, 8.02], [-10.016, -8.507, 8.078], [-4.023, -1.375, 8.091], [-2.021, -2.895, 8.081], [-8.031, -7.016, 8.149], [-6.094, -10.065, 9.78], [-0.023, -0.014, 9.808], [-5.965, -4.241, 9.92], [-3.928, -5.606, 9.966], [-8.192, -11.297, 10.142], [-10.213, -9.81, 10.184], [-1.864, -4.305, 10.144], [-7.798, -5.808, 10.4], [-5.59, -9.081, 11.919], [-5.718, -2.869, 11.951], [-0.434, -1.046, 11.982], [-2.232, -2.69, 12.004], [-4.341, -6.658, 12.122], [-4.162, -1.107, 12.284], [-11.143, -8.905, 12.368], [-6.858, -6.871, 12.528], [-8.946, -8.111, 12.895], [-9.744, -10.757, 13.688], [-7.225, -9.718, 13.585], [-6.921, -1.697, 13.774], [-6.897, -4.703, 13.81], [-3.112, -5.209, 13.853], [-4.651, -10.889, 13.957], [-1.199, -3.469, 14.14], [-4.732, -3.37, 14.232], [-2.82, -0.805, 14.357], [-8.862, -6.235, 14.455], [-3.896, -8.435, 14.675], [-6.119, -7.357, 15.228], [-8.344, -10.596, 15.918], [-0.578, -1.36, 15.91], [-5.889, -9.731, 16.084], [-5.579, -1.446, 16.051], [-7.187, -3.574, 16.126], [-8.686, -8.09, 16.069], [-3.036, -6.705, 16.137], [-4.947, -4.958, 16.208], [-3.066, -2.352, 16.25], [-11.239, -10.294, 16.267], [-9.512, -4.643, 16.437], [-7.205, -1.021, 18.119], [-3.2, -4.773, 18.294], [-7.195, -8.618, 17.99], [-5.133, -10.425, 18.422], [-5.223, -2.971, 18.087], [-9.227, -6.709, 18.276], [-9.346, -10.391, 18.34], [-1.185, -2.818, 18.203], [-5.163, -6.744, 18.022], [-3.204, -8.555, 18.058], [-3.181, -0.602, 17.999], [-7.19, -5.076, 18.066], [-5.507, -8.599, 20.168], [-5.532, -1.042, 20.108], [-9.456, -4.701, 20.086], [-11.072, -10.338, 20.387], [-3.249, -2.311, 19.987], [-7.134, -6.571, 20.056], [-8.992, -8.588, 20.169], [-0.826, -1.019, 20.184], [-5.005, -4.828, 20.068], [-3.3, -7.285, 20.225], [-7.367, -10.673, 20.217], [-7.203, -3.299, 20.053], [-7.258, -0.933, 22.47], [-3.234, -4.717, 21.886], [-7.261, -8.552, 22.151], [-5.262, -10.478, 21.995], [-5.196, -2.767, 21.98], [-9.247, -6.61, 21.999], [-9.181, -10.463, 22.533], [-1.248, -2.788, 21.995], [-5.267, -6.611, 22.11], [-3.223, -8.821, 22.348], [-3.214, -0.914, 22.166], [-7.26, -4.913, 21.952]]}, "structure_relaxed_in_r2scan": {"lattice_angstrom": [[-8.027, 0.0, 0.0], [-4.013, -11.351, 0.0], [0.676, -4.306, 39.777]], "species": ["Ga", "Pt", "Pt", "Ga", "Ga", "Ga", "Pt", "Pt", "Pt", "Ga", "Ga", "Pt", "Pt", "Pt", "Pt", "Pt", "Pt", "Ge", "Ga", "Ge", "Ge", "Ge", "Pt", "Ge", "Ge", "Ge", "Pt", "Ge", "Pt", "Ge", "Ge", "Ge", "Ge", "Ge", "Ge", "Ge", "Ge", "Ge", "Ge", "Ge", "Ge", "Ge", "Ge", "Ge", "Ge", "Ge", "Ge", "Ge", "Ge", "Ge", "Ge", "Ge", "Ge", "Ge", "Ge", "Ge", "Ge", "Ge", "Ge", "Ge", "Ge", "Ge", "Ge", "Ge", "Ge", "Ge", "Ge", "Ge", "Ge", "Ge", "Ge", "Ge", "Ge", "Ge", "Ge", "Ge", "Ge", "Ge", "Ge", "Ge", "Ge", "Ge", "Ge", "Ge", "Ge", "Ge", "Ge", "Ge", "Ge", "Ge", "Ge", "Ge", "Ge", "Ge", "Ge", "Ge", "Ge", "Ge", "Ge", "Ge", "Ge", "Ge", "Ge", "Ge", "Ge", "Ge", "Ge", "Ge", "Ge", "Ge", "Ge", "Ge", "Ge", "Ge", "Ge", "Ge", "Ge", "Ge", "Ge", "Ge", "Ge", "Ge", "Pt", "Pt", "Pt", "Ge", "Ga", "Pt", "Pt", "Ga", "Ge", "Pt", "Pt", "Pt", "Ga", "Pt", "Ge", "Pt", "Pt", "Ga", "Ga", "Ga", "Pt", "Ga", "Pt", "Ga", "Pt", "Pt", "Ga", "Pt", "Pt", "Pt", "Pt", "Pt", "Pt", "Pt", "Pt", "Pt", "Ga", "Ga", "Ga", "Ga", "Ga", "Ga", "Pt", "Pt", "Pt", "Ga", "Ga", "Ga", "Pt", "Pt", "Pt", "Pt", "Pt", "Pt", "Pt", "Pt", "Pt", "Pt", "Pt", "Pt", "Ga", "Ga", "Ga"], "cartesian_positions_angstrom": [[-5.545, -0.463, -15.904], [-3.89, -10.382, -15.902], [-3.881, -2.578, -15.815], [-2.259, -0.419, -15.833], [-10.152, -8.309, -15.566], [-1.582, -3.921, -15.611], [-7.872, -9.598, -15.715], [-7.997, -1.99, -15.661], [-7.52, -6.233, -15.531], [-6.354, -3.945, -15.531], [-5.667, -8.129, -15.432], [-4.659, -5.8, -15.355], [-10.031, -6.047, -14.346], [-10.038, -10.404, -13.913], [-5.681, -10.107, -13.854], [-5.822, -2.08, -13.781], [-2.19, -1.916, -13.707], [-3.894, -3.978, -13.651], [-7.968, -0.647, -13.46], [-7.825, -5.764, -13.143], [-7.904, -9.603, -13.143], [-10.434, -7.998, -12.655], [-4.175, -6.294, -12.575], [-4.09, -0.842, -12.508], [-6.993, -3.485, -12.15], [-5.664, -8.192, -12.074], [-3.749, -10.018, -11.726], [-1.206, -2.543, -11.547], [-8.172, -7.692, -11.631], [-0.48, -0.525, -10.26], [-9.783, -9.484, -10.321], [-4.062, -5.608, -10.234], [-8.029, -11.278, -10.168], [-5.97, -9.795, -10.092], [-6.154, -4.35, -10.009], [-1.991, -4.281, -9.957], [-8.11, -5.856, -9.945], [-3.981, -7.011, -8.127], [-4.029, -1.382, -8.1], [-6.039, -2.845, -8.068], [-8.037, -1.415, -8.019], [-10.063, -8.525, -8.039], [-5.945, -8.498, -7.998], [-2.028, -2.84, -7.992], [-8.03, -7.177, -7.933], [-10.033, -9.932, -6.02], [-6.02, -9.932, -6.02], [-6.02, -4.257, -6.02], [-2.007, -4.257, -6.02], [-8.027, -5.676, -6.02], [-4.013, -5.676, -6.02], [-8.027, -11.351, -6.02], [-4.013, -11.351, -6.02], [-8.027, -7.095, -4.013], [-4.013, -7.095, -4.013], [-4.013, -1.419, -4.013], [-8.027, -1.419, -4.013], [-6.02, -2.838, -4.013], [-2.007, -2.838, -4.013], [-6.02, -8.514, -4.013], [-10.033, -8.514, -4.013], [-6.02, -4.257, -2.007], [-2.007, -4.257, -2.007], [-6.02, -9.932, -2.007], [-10.033, -9.932, -2.007], [-8.027, -11.351, -2.007], [-4.013, -11.351, -2.007], [-4.013, -5.676, -2.007], [-8.027, -5.676, -2.007], [-4.013, -1.419, 0.0], [-8.027, -1.419, 0.0], [-4.013, -7.095, 0.0], [-8.027, -7.095, 0.0], [-6.02, -8.514, 0.0], [-10.033, -8.514, 0.0], [-2.007, -2.838, 0.0], [-6.02, -2.838, 0.0], [-6.02, -9.932, 2.007], [-10.033, -9.932, 2.007], [-2.007, -4.257, 2.007], [-6.02, -4.257, 2.007], [-4.013, -5.676, 2.007], [-8.027, -5.676, 2.007], [-4.013, -11.351, 2.007], [-8.027, -11.351, 2.007], [-4.013, -7.095, 4.013], [-8.027, -7.095, 4.013], [-8.027, -1.419, 4.013], [-4.013, -1.419, 4.013], [-2.007, -2.838, 4.013], [-6.02, -2.838, 4.013], [-10.033, -8.514, 4.013], [-6.02, -8.514, 4.013], [-2.007, -4.257, 6.02], [-6.02, -4.257, 6.02], [-10.033, -9.932, 6.02], [-6.02, -9.932, 6.02], [-4.013, -11.351, 6.02], [-8.027, -11.351, 6.02], [-8.027, -5.676, 6.02], [-4.013, -5.676, 6.02], [-6.063, -8.454, 7.97], [-8.04, -1.513, 7.932], [-5.993, -2.811, 7.97], [-4.004, -7.104, 8.015], [-10.024, -8.514, 8.077], [-4.016, -1.379, 8.086], [-2.019, -2.898, 8.076], [-8.044, -7.017, 8.146], [-6.105, -10.067, 9.784], [-0.022, 0.003, 9.788], [-5.978, -4.254, 9.921], [-3.936, -5.627, 9.971], [-8.206, -11.31, 10.129], [-10.216, -9.797, 10.198], [-1.861, -4.34, 10.119], [-7.796, -5.84, 10.414], [-5.552, -9.063, 11.9], [-5.682, -2.914, 11.974], [-0.45, -1.041, 11.95], [-2.192, -2.714, 11.951], [-4.352, -6.646, 12.146], [-4.128, -1.154, 12.262], [-11.11, -8.867, 12.369], [-6.84, -6.878, 12.568], [-8.925, -8.082, 12.896], [-9.703, -10.711, 13.632], [-7.202, -9.686, 13.582], [-6.894, -1.632, 13.711], [-6.893, -4.708, 13.831], [-3.12, -5.143, 13.85], [-4.689, -10.885, 13.937], [-1.159, -3.424, 14.122], [-4.792, -3.37, 14.288], [-2.833, -0.791, 14.353], [-8.874, -6.178, 14.461], [-3.875, -8.416, 14.661], [-6.07, -7.317, 15.226], [-8.34, -10.584, 15.876], [-0.577, -1.344, 15.874], [-5.88, -9.709, 16.096], [-5.572, -1.427, 16.03], [-7.201, -3.53, 16.164], [-8.624, -8.035, 16.047], [-3.032, -6.711, 16.161], [-4.981, -4.99, 16.206], [-3.064, -2.34, 16.24], [-11.261, -10.299, 16.232], [-9.516, -4.61, 16.416], [-7.191, -1.021, 18.116], [-3.178, -4.764, 18.282], [-7.192, -8.61, 17.992], [-5.164, -10.453, 18.457], [-5.209, -2.98, 18.083], [-9.244, -6.735, 18.279], [-9.358, -10.387, 18.288], [-1.18, -2.788, 18.2], [-5.153, -6.735, 18.049], [-3.248, -8.584, 18.068], [-3.19, -0.634, 18.02], [-7.201, -5.112, 18.025], [-5.534, -8.582, 20.15], [-5.567, -1.025, 20.14], [-9.446, -4.7, 20.072], [-11.072, -10.251, 20.366], [-3.249, -2.36, 19.991], [-7.158, -6.513, 20.076], [-8.968, -8.595, 20.147], [-0.798, -1.026, 20.199], [-4.997, -4.866, 20.053], [-3.288, -7.266, 20.225], [-7.46, -10.756, 20.224], [-7.173, -3.34, 20.037], [-7.274, -0.927, 22.436], [-3.239, -4.728, 21.883], [-7.269, -8.574, 22.116], [-5.297, -10.484, 21.962], [-5.19, -2.765, 21.978], [-9.236, -6.614, 21.993], [-9.2, -10.459, 22.58], [-1.228, -2.828, 21.968], [-5.274, -6.633, 22.113], [-3.239, -8.789, 22.342], [-3.199, -0.933, 22.176], [-7.253, -4.88, 21.989]]}}, {"contact_face": "(201)", "contact_strains_percent": [4.2, -0.0], "area_angstrom2": 45.6, "formula": "Ga13Ge51Pt26", "electron_barrier_eV": 0.72, "hole_barrier_eV": -0.07, "interface_energy_J_per_m2": 0.44, "rough_electron_barriers_at_the_semiconductors_upper_and_lower_faces_from_the_field_in_its_middle_eV": [0.66, 0.79], "depth_of_the_deepest_atom_whose_bonding_differs_from_the_bulks_angstrom": 4.0, "k_mesh": [4, 4, 1], "largest_force_eV_per_angstrom": 0.105, "relaxation_settled": true, "thickest_mixed_layer_angstrom": 3.0, "contact_atoms": 39, "contact_atoms_over_3.6_angstrom_from_the_semiconductors": 18, "structure_from_the_learned_potential": {"lattice_angstrom": [[4.013, 5.676, 0.0], [-4.013, 5.676, 0.0], [2.829, 0.031, 38.431]], "species": ["Pt", "Ga", "Ga", "Pt", "Pt", "Ga", "Pt", "Pt", "Ge", "Ge", "Pt", "Ge", "Ge", "Pt", "Ge", "Pt", "Ge", "Ge", "Ge", "Ge", "Ge", "Ge", "Ge", "Ge", "Ge", "Ge", "Ge", "Ge", "Ge", "Ge", "Ge", "Ge", "Ge", "Ge", "Ge", "Ge", "Ge", "Ge", "Ge", "Ge", "Ge", "Ge", "Ge", "Ge", "Ge", "Ge", "Ge", "Ge", "Ge", "Ge", "Ge", "Ge", "Ge", "Ge", "Ge", "Ge", "Ge", "Ge", "Ge", "Ge", "Pt", "Ge", "Pt", "Ge", "Ga", "Pt", "Pt", "Ga", "Pt", "Ga", "Pt", "Ga", "Pt", "Pt", "Pt", "Ga", "Ga", "Pt", "Pt", "Pt", "Ga", "Pt", "Pt", "Ga", "Ga", "Pt", "Pt", "Pt", "Ga", "Pt"], "cartesian_positions_angstrom": [[-0.806, 4.11, -15.929], [-0.434, 6.788, -15.958], [-1.072, 1.348, -15.879], [-0.785, 9.234, -15.554], [1.305, 5.389, -14.654], [-2.762, 5.79, -14.452], [-2.572, 3.463, -13.658], [-0.821, 1.184, -13.285], [-0.854, 10.055, -12.985], [-0.074, 3.614, -13.518], [-2.037, 7.829, -13.224], [0.413, 6.976, -13.027], [-2.734, 3.741, -11.142], [-4.723, 5.297, -10.534], [1.078, 4.019, -10.661], [-0.917, 5.323, -11.727], [-3.022, 7.032, -11.115], [1.754, 7.229, -9.935], [-0.565, 6.398, -9.512], [-0.088, 10.077, -8.203], [0.001, 4.297, -8.095], [-1.872, 8.344, -8.133], [1.969, 8.631, -7.948], [-2.007, 7.095, -6.02], [2.007, 7.095, -6.02], [-4.013, 5.676, -6.02], [0.0, 5.676, -6.02], [0.0, 9.932, -4.013], [0.0, 4.257, -4.013], [-2.007, 8.514, -4.013], [-2.007, 2.838, -4.013], [-2.007, 7.095, -2.007], [2.007, 7.095, -2.007], [-4.013, 5.676, -2.007], [0.0, 5.676, -2.007], [0.0, 9.932, 0.0], [0.0, 4.257, 0.0], [-2.007, 8.514, 0.0], [-2.007, 2.838, 0.0], [-2.007, 7.095, 2.007], [2.007, 7.095, 2.007], [-4.013, 5.676, 2.007], [0.0, 5.676, 2.007], [0.0, 9.932, 4.013], [0.0, 4.257, 4.013], [-2.007, 8.514, 4.013], [-2.007, 2.838, 4.013], [-2.007, 7.095, 6.02], [2.007, 7.095, 6.02], [-4.013, 5.676, 6.02], [0.0, 5.676, 6.02], [-1.988, 2.891, 7.994], [0.02, 4.29, 8.032], [-0.028, 9.93, 8.068], [-2.052, 8.444, 8.075], [2.08, 7.165, 9.972], [0.108, 5.752, 10.021], [3.82, 5.453, 10.265], [-1.842, 7.205, 10.271], [2.465, 3.697, 11.541], [0.073, 4.167, 11.871], [-2.087, 2.965, 11.952], [-2.565, 5.574, 12.161], [0.174, 1.867, 13.038], [-0.091, 6.274, 13.182], [-0.038, 8.889, 13.412], [2.08, 7.254, 14.351], [2.372, 4.711, 14.629], [-1.985, 7.306, 14.653], [-2.406, 4.724, 14.711], [0.068, 5.456, 15.585], [0.011, 3.007, 15.723], [0.103, 8.448, 16.145], [-0.04, 0.488, 16.156], [2.099, 4.359, 17.256], [1.768, 7.071, 17.294], [-1.674, 7.124, 17.296], [-1.987, 4.406, 17.239], [0.037, 2.667, 18.249], [0.042, 5.619, 18.666], [-3.94, 5.736, 18.596], [0.104, 8.858, 18.96], [-1.953, 7.115, 19.836], [1.787, 4.173, 19.89], [-1.654, 4.181, 20.004], [2.114, 7.008, 19.862], [0.235, 10.97, 21.015], [0.051, 2.772, 21.218], [0.048, 8.478, 21.556], [-0.046, 5.99, 21.542]]}, "structure_relaxed_in_r2scan": {"lattice_angstrom": [[4.013, 5.676, 0.0], [-4.013, 5.676, 0.0], [2.818, -0.035, 38.467]], "species": ["Pt", "Ga", "Ga", "Pt", "Pt", "Ga", "Pt", "Pt", "Ge", "Ge", "Pt", "Ge", "Ge", "Pt", "Ge", "Pt", "Ge", "Ge", "Ge", "Ge", "Ge", "Ge", "Ge", "Ge", "Ge", "Ge", "Ge", "Ge", "Ge", "Ge", "Ge", "Ge", "Ge", "Ge", "Ge", "Ge", "Ge", "Ge", "Ge", "Ge", "Ge", "Ge", "Ge", "Ge", "Ge", "Ge", "Ge", "Ge", "Ge", "Ge", "Ge", "Ge", "Ge", "Ge", "Ge", "Ge", "Ge", "Ge", "Ge", "Ge", "Pt", "Ge", "Pt", "Ge", "Ga", "Pt", "Pt", "Ga", "Pt", "Ga", "Pt", "Ga", "Pt", "Pt", "Pt", "Ga", "Ga", "Pt", "Pt", "Pt", "Ga", "Pt", "Pt", "Ga", "Ga", "Pt", "Pt", "Pt", "Ga", "Pt"], "cartesian_positions_angstrom": [[-0.844, 4.077, -15.927], [-0.439, 6.726, -16.058], [-1.073, 1.363, -15.905], [-0.756, 9.123, -15.441], [1.315, 5.358, -14.726], [-2.851, 5.855, -14.476], [-2.553, 3.543, -13.606], [-0.895, 1.217, -13.251], [-0.884, 10.078, -12.971], [-0.065, 3.635, -13.515], [-2.065, 7.847, -13.142], [0.395, 7.002, -13.162], [-2.767, 3.756, -11.124], [-4.738, 5.309, -10.511], [1.015, 4.081, -10.743], [-0.993, 5.413, -11.768], [-3.077, 7.072, -11.042], [1.76, 7.252, -9.908], [-0.54, 6.368, -9.531], [-0.057, 10.084, -8.208], [0.05, 4.266, -8.072], [-1.857, 8.362, -8.091], [2.001, 8.655, -7.927], [-2.007, 7.095, -6.02], [2.007, 7.095, -6.02], [-4.013, 5.676, -6.02], [0.0, 5.676, -6.02], [0.0, 9.932, -4.013], [0.0, 4.257, -4.013], [-2.007, 8.514, -4.013], [-2.007, 2.838, -4.013], [-2.007, 7.095, -2.007], [2.007, 7.095, -2.007], [-4.013, 5.676, -2.007], [0.0, 5.676, -2.007], [0.0, 9.932, 0.0], [0.0, 4.257, 0.0], [-2.007, 8.514, 0.0], [-2.007, 2.838, 0.0], [-2.007, 7.095, 2.007], [2.007, 7.095, 2.007], [-4.013, 5.676, 2.007], [0.0, 5.676, 2.007], [0.0, 9.932, 4.013], [0.0, 4.257, 4.013], [-2.007, 8.514, 4.013], [-2.007, 2.838, 4.013], [-2.007, 7.095, 6.02], [2.007, 7.095, 6.02], [-4.013, 5.676, 6.02], [0.0, 5.676, 6.02], [-1.992, 2.895, 7.974], [0.023, 4.277, 8.028], [-0.026, 9.927, 8.052], [-2.05, 8.437, 8.068], [2.105, 7.187, 9.952], [0.131, 5.777, 9.99], [3.766, 5.407, 10.254], [-1.73, 7.302, 10.289], [2.471, 3.759, 11.59], [0.078, 4.213, 11.87], [-2.101, 3.057, 11.886], [-2.585, 5.654, 12.042], [0.141, 1.87, 13.004], [-0.004, 6.27, 13.199], [-0.0, 8.883, 13.429], [2.119, 7.258, 14.384], [2.406, 4.703, 14.645], [-1.971, 7.238, 14.565], [-2.358, 4.686, 14.69], [0.067, 5.434, 15.586], [0.065, 2.984, 15.697], [0.05, 8.446, 16.144], [0.001, 0.48, 16.13], [2.094, 4.395, 17.265], [1.742, 7.059, 17.251], [-1.674, 7.081, 17.28], [-2.013, 4.388, 17.238], [0.048, 2.653, 18.237], [0.011, 5.546, 18.706], [-3.952, 5.726, 18.555], [0.071, 8.849, 18.961], [-1.978, 7.082, 19.837], [1.766, 4.126, 19.909], [-1.697, 4.18, 20.066], [2.083, 7.013, 19.789], [0.12, 10.967, 20.958], [-0.001, 2.714, 21.197], [0.075, 8.5, 21.586], [-0.023, 6.014, 21.54]]}}], "notes_on_the_results": {"notes": ["at hole barriers under 0.02 eV the Fermi level is inside r²SCAN's own valence band, whose holes may hold the barrier up", "in 3 of its 4 cells the two crystals have mixed, so the interface isn't abrupt: the barrier there is that of the mixed layer found, and not of the contact's own crystal and face, and the interface energy includes the heat of that reaction, as far as this thin cell and short search let it go", "the search could add or remove atoms at the chemical potentials given, as if from a reservoir, and the interface energy includes what that gained; had the two crystals been their only source, with pure elements left over, the same cells would give 0.62 J/m², or less if those elements reacted in turn"]}, "run_times": ["structure search with the learned potential PET-MAD, 5 runs (90 to 185 atoms): 599 to 1,183 s each on 16 vCPUs (AMD EPYC).", "r²SCAN relaxation in our DFT code, 3 runs (90 to 147 atoms): 103 to 343 s each on 16 vCPUs (AMD EPYC, Intel Xeon).", "r²SCAN single point in our DFT code (104 atoms): 317 s on 16 vCPUs (AMD EPYC).", "r²SCAN single point in our DFT code, 2 runs (147 to 185 atoms): 129 to 176 s each on 60 vCPUs (AMD EPYC, Intel Xeon).", "r²SCAN relaxation in our DFT code (185 atoms): 131 s on 60 vCPUs (AMD EPYC).", "r²SCAN single point in our DFT code (90 atoms): 271 s on 16 vCPUs (AMD EPYC)."]}